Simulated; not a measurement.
{"formula": "Ba6MgGa2", "space_group": "Immm", "property": "relaxed structure and formation energy", "method": {"name": "r²SCAN", "program": "dft", "known_error": "On alloys and other crystals with few anions or none in our tests, it missed measured formation enthalpies by 0.05 eV per atom and volumes by 1.5% on average. Its competing phases and elements may have used any of our builds. Put on one zero, their energies agreed within 0.13 meV per atom in nine of ten, but about one magnetic run in fifty ended in another state."}, "notes": ["A learned potential took the relaxation's first steps, and DFT finished it. No distortion of lower symmetry was looked for, except any that an order of spins or orbitals brings, so the crystal may be unstable against one.", "The hull is built from a list of measured and predicted phases of these elements, in the same method. Most of those were relaxed by a learned potential and then loosely by DFT, which in a few left the potential's cell as it was.", "The states at the Fermi level are averaged over about 0.1 eV.", "A label such as Ba1 counts that element's sites, in the structure's order.", "The formation energy is relative to bcc Ba, hcp Mg and α-Ga.", "Our list of phases has no other structure of this formula, so none was compared."], "caution": "Some of these results are doubtful; see the notes after them.", "values": {"formation_energy_eV_per_atom": -0.219, "energy_above_hull_meV_per_atom": 25, "cohesive_energy_eV_per_atom": 2.4, "band_gap_eV": 0.0, "states_at_fermi_level_per_eV_per_atom": 0.72, "unenhanced_sommerfeld_coefficient_mJ_per_K2_per_mol_of_atoms": 1.7, "density_g_per_cm3": 3.93, "volume_Å3_per_atom": 46.38, "magnetic_order": "antiferromagnetic", "kind_of_order_is_decided_in_this_method": true, "net_moment_μB_per_formula_unit": 0.0, "dimensions_of_bonding": 3, "is_polar": false, "nearest_neighbours_Å": {"Ga–Ga": 2.5, "Ba–Ga": 3.39, "Ba–Mg": 3.74}, "neighbours": {"Ba1": "2 Ga at 3.39 and 4.12 Å, 2 Mg at 3.74 and 3.92 Å and 9 Ba at 4.24 to 4.52 Å", "Ba2": "3 Ga (1 at 3.47 and 2 at 3.52 Å), 8 Ba at 4.00 to 4.51 Å and 1 Mg at 4.28 Å", "Ba3": "3 Ga (2 at 3.53 and 1 at 3.65 Å), 1 Mg at 3.84 Å and 7 Ba at 4.25 to 4.47 Å", "Mg1": "8 Ba (4 at 3.74 and 4 at 3.84 Å)", "Mg2": "8 Ba (4 at 3.92 and 4 at 4.28 Å)", "Ga1": "8 Ba (2 at 3.39, 4 at 3.52 and 2 at 3.65 Å)", "Ga2": "1 Ga at 2.50 Å and 8 Ba (2 at 3.47, 4 at 3.53 and 2 at 4.12 Å)"}, "shortest_distances_of_other_pairs_Å": {"Mg–Ga": 3.88}, "lowest_mixture_of_other_formulas": [{"formula": "Ba2MgGa", "space_group": "Cmcm", "share_of_atoms": 0.444, "formation_energy_eV_per_atom": -0.299, "structure_is_from": "Alexandria"}, {"formula": "Ba", "share_of_atoms": 0.318}, {"formula": "Ba8Ga7", "space_group": "P2_13", "share_of_atoms": 0.238, "formation_energy_eV_per_atom": -0.468, "structure_is_from": "the Materials Project"}], "energy_above_that_mixture_meV_per_atom": 25}, "structure": {"cell": {"a": 11.464, "b": 11.78, "c": 12.362}, "sites": [["Ba", "8l", 0, 0.192, 0.2409], ["Ba", "8m", 0.3257, 0, 0.3311], ["Ba", "8n", 0.2793, 0.1804, 0], ["Mg", "2a", 0, 0, 0], ["Mg", "2c", 0.5, 0.5, 0], ["Ga", "4g", 0, 0.3291, 0], ["Ga", "4j", 0.5, 0, 0.1012]], "relaxed_in": "r²SCAN", "before_relaxation": {"source": "a calculated one from the Alexandria database", "space_group": "Immm", "cell": {"a": 11.561, "b": 11.59, "c": 12.382}, "sites": [["Ba", "8l", 0, 0.1915, 0.2443], ["Ba", "8m", 0.3238, 0, 0.3319], ["Ba", "8n", 0.2776, 0.1802, 0], ["Mg", "2a", 0, 0, 0], ["Mg", "2c", 0.5, 0.5, 0], ["Ga", "4g", 0, 0.3309, 0], ["Ga", "4j", 0.5, 0, 0.1044]]}}, "notes_on_the_results": {"notes": ["DFT often gives a metal weak moments that the real one lacks, so this one's may not be real.", "In its magnetic order, a distortion shifts atoms by up to 0.03 Å, which is averaged out in the structure that is given."]}, "run_times": {"relaxation_and_ground_state": ["The learned potential PET-MAD, first guess at the structure, which DFT may not use (18 atoms): 10 s on 4 vCPUs (Intel Xeon).", "r²SCAN single point (18 atoms, 16 k-points, spin-polarised): 2.1 min on 4 vCPUs (Intel Xeon).", "r²SCAN single point, 11 runs (light settings): from 11 s (18 atoms, 72 k-points) to 4.8 min (36 atoms, 32 k-points, spin-polarised) on 16 vCPUs, summing to 16 min.", "r²SCAN relaxation, 8 runs (spin-polarised): from 57 s (18 atoms, 128 k-points, 2 steps) to 27 min (36 atoms, 30 k-points, 7 steps) on 16 vCPUs, summing to 53 min.", "r²SCAN single point with band energies (36 atoms, 64 k-points, bands at 42 k-points, spin-polarised): 12 min on 16 vCPUs (Intel Xeon).", "Together these used 22 vCPU-hours."]}}